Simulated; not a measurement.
{"formula": "Ti3Al4C6", "space_group": "R-3m", "property": "electric field gradients and quadrupole couplings", "method": {"name": "r²SCAN", "program": "dft", "known_error": "In our tests on 74 crystals, 83 quadrupole couplings of various elements lay typically 10% from the measured ones, and within 25% four times in five, though small ones can be far off."}, "notes": ["The gradients are for atoms at rest. Vzz is the tensor's principal value of largest size. A coupling is the size of eQVzz/h, for the isotope's tabulated quadrupole moment Q (Stone, IAEA, INDC(NDS)-0833, 2021). A site's number counts its element's sites in the structure's order."], "structure": {"cell": {"a": 3.214, "c": 47.064}, "sites": [["Ti", "3a", 0, 0, 0], ["Ti", "6c", 0, 0, 0.385], ["Al", "6c", 0, 0, 0.1469], ["Al", "6c", 0, 0, 0.2351], ["C", "6c", 0, 0, 0.0789], ["C", "6c", 0, 0, 0.1939], ["C", "6c", 0, 0, 0.3073]], "relaxed_in": "r²SCAN", "starting_structure": "a guess, made by putting other elements into another crystal's structure, and relaxing or resizing it with learned potentials"}, "values": {"sites": {"Ti1": {"Vzz_1e21_V_per_m2": -0.15, "asymmetry": 0.0, "isotope": "49Ti", "quadrupole_coupling_size_MHz": 0.905, "highest_NQR_line_MHz": 0.194}, "Ti2": {"Vzz_1e21_V_per_m2": 0.09, "asymmetry": 0.0, "isotope": "49Ti", "quadrupole_coupling_size_MHz": 0.558, "highest_NQR_line_MHz": 0.12}, "Al1": {"Vzz_1e21_V_per_m2": 6.16, "asymmetry": 0.0, "Vzz_axis": "along c", "isotope": "27Al", "quadrupole_coupling_size_MHz": 21.8, "highest_NQR_line_MHz": 6.55}, "Al2": {"Vzz_1e21_V_per_m2": -2.8, "asymmetry": 0.0, "Vzz_axis": "along c (towards a neighbouring C)", "isotope": "27Al", "quadrupole_coupling_size_MHz": 9.94, "highest_NQR_line_MHz": 2.98}, "C1": {"Vzz_1e21_V_per_m2": -0.27, "asymmetry": 0.0}, "C2": {"Vzz_1e21_V_per_m2": 1.78, "asymmetry": 0.0}, "C3": {"Vzz_1e21_V_per_m2": 0.18, "asymmetry": 0.0}}}, "ground_state": {"method": "r²SCAN", "program": "dft", "energy_above_hull_meV_per_atom": 75, "magnetic_order": "none"}, "notes_on_the_results": {"notes": ["By Löwdin's projections, Al1's p orbital along the axis of Vzz holds 0.44 electrons, and the two across it 0.53 each on average; Al2's p orbital along the axis of Vzz holds 0.59 electrons, and the two across it 0.51 each on average. These counts move charge from anions to cations, so they compare only between sites with like neighbours, and to about 0.03 electron. In our tests an imbalance of under 0.2 electron followed the gradient poorly.", "At Ti1, Ti2, C1, C2 and C3, a coarser mesh of k-points may change the gradient by up to a quarter, or by 0.04 × 10²¹ V/m² where it is small."]}, "run_times": {"this_property": ["r²SCAN single point with electric field gradients (13 atoms, 1,600 k-points): 8 s on 16 vCPUs (AMD EPYC).", "r²SCAN single point with electric field gradients (13 atoms, 675 k-points): 13 s on 4 vCPUs (AMD EPYC).", "r²SCAN single point (13 atoms, 675 k-points): 15 s on 4 vCPUs (AMD EPYC).", "Together these used 4.0 vCPU-minutes."]}}